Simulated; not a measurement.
{"film": "amorphous Y₂Si₂O₇", "guest": "Mg", "method": "Plane-wave PAW DFT in our DFT code, at Γ, in fixed periodic cells with one added atom of the guest. Many starts were proposed by a learned potential, and r²SCAN found every structure here, with a cutoff of 330 eV, coarse grids and a held total spin. Energies are single points at those structures, with a free spin and the program's search for lower electronic states, in r²SCAN, r²SCAN+rVV10 and PBEsol at 570 eV, and in HSE06 and DD-PBE0 at 510 eV. (The cutoffs are smooth, and the program's warnings quote their upper ends, 10% higher.) Another method may prefer another site, spin or path than r²SCAN's. DD-PBE0 is PBE0 with 1/ε∞ of exact exchange, here 0.32. A full shell with a wide gap was tested for a magnetic state only in r²SCAN. There is no spin–orbit coupling, and no thermal or zero-point term. A cell's highest filled and lowest empty Kohn–Sham levels are given where they lie at the guest, shifted for its images, which can put them outside the gap.", "cells": "The film is modelled by 5 periodic cells, with no surface, which were chosen from 8 for a low energy and a wide gap. They were quenched from the melt, with springs to keep hot anions from pairing: 5 by the learned potential NEP89, under 1 GPa, at a median of about 9 K/ps. The learned potential PET-MAD-S 1.6 then annealed each briefly and kept whichever of 210 or more local disturbances lowered it, and r²SCAN+rVV10 relaxed it to zero stress. This record uses 2 of them.", "check_against_measurements": "We found no measured energy of solution or charge level to check these against. Ten ions' bonds in silica, two silicate glasses and As₂Se₃ were a mean of 3.7% from those in X-ray absorption, and mostly too long, which missed our mark of 3%. The measured ions have compensating charges nearby, which these lack, and six are in a glass of another composition.", "known_errors": "Cells scatter by a median 0.14 eV, and in 10 trials another seed's first search moved the stablest energy by a mean of 0.15 eV (each about 6% of a typical one), and at worst by 0.65 eV. In cells four times as large, 9 energies at charge +1 moved by a mean of 0.02 eV (about 1%), 16 at +2 by 0.10 eV (2%), and 10 at higher charges by 0.25 eV (5%), and at worst by 0.53 eV. About a tenth of charged sites have a potential that is centred away from the guest, and can be further off. VASP's r²SCAN, at the same structures, differed from 21 energies of solution by a mean of 0.04 eV (1.5%). A search twice as hard found a site over 0.1 eV lower for 16 of 81 charges, and ended that much higher for 3. Real films have rarer and deeper sites, and other defects, than a few small cells do, and their density may differ.", "film_alone": {"atoms_in_a_cell": {"O": 70, "Si": 20, "Y": 20}, "density_g_per_cm3": 4.04, "r²SCAN_permittivity_at_Γ_as_a_median_of_three_cells": {"static": 10.99, "optical": 3.09}, "gap_at_Γ_eV": {"r²SCAN": 4.9, "r²SCAN+rVV10": 4.79, "PBEsol": 4.26, "HSE06": 6.02, "DD-PBE0": 7.46}}, "definitions": "An energy of solution is that of moving one atom from its own crystal (hcp Mg, relaxed in each semilocal method on a dense mesh), or from the vacuum, to the lowest site found in a cell. Any electrons go to or from the middle of that method's gap. A real contact sets another Fermi level, and each eV higher adds the charge × 1 eV, so a negative energy needn't mean that the metal dissolves. A charge is the whole cell's, and needn't be the guest's oxidation state. Its images are corrected by Kumagai and Oba's scheme. Charges from 0 to +2 were tried. A learned potential relaxed over 100 starts in a cell, in its voids and its bonds, and at each charge r²SCAN relaxed the lowest few and some others. In cell 1 r²SCAN also started from low sites found there for Ag and W. In cell 2 r²SCAN also started from low sites found there for Rh, Ti and Ni. The guest replaces no atom, so a slow reaction with the film could end lower. A charge has values only if r²SCAN leaves no loose electron, hole or spin in the film in at least half of the cells, though the film's own bonds may take up or give a pair of electrons. A level under 0 or over the gap lies in a band. Two of the film's atoms count as bonded up to 0.33 Å over their covalent radii's sum, unless both are Si, Ge, B or P and they share two or more N, O or C neighbours. A bond is listed as broken or made only if their distance also changes by over 0.5 Å, and a metal's contacts with metals, Si or Ge aren't listed.", "stablest_charge_at_mid-gap": {"r²SCAN": "+2", "r²SCAN+rVV10": "+2", "PBEsol": "+2", "HSE06": "+2", "DD-PBE0": "+2"}, "its_mean_energy_of_solution_eV": {"from_its_crystal": {"r²SCAN+rVV10": -4.1, "PBEsol": -3.58}, "from_the_free_atom": {"r²SCAN": -5.6, "r²SCAN+rVV10": -5.91, "PBEsol": -5.29, "HSE06": -5.7, "DD-PBE0": -6.01}}, "mean_charge_levels_over_the_valence_edge_eV": {"r²SCAN": {"+2/0": 4.19}, "r²SCAN+rVV10": {"+2/0": 4.17}, "PBEsol": {"+2/0": 3.74}, "HSE06": {"+2/0": 5.01}, "DD-PBE0": {"+2/0": 5.87}}, "methods_agree_on": {"the_stablest_charge": true, "the_sign_from_its_crystal": true, "the_sign_from_the_free_atom": true}, "by_charge": {"0": {"mean_from_its_crystal_eV": {"r²SCAN": -0.41, "r²SCAN+rVV10": -0.55, "PBEsol": -0.36}, "mean_from_the_free_atom_eV": {"r²SCAN": -2.12, "r²SCAN+rVV10": -2.37, "PBEsol": -2.07, "HSE06": -1.7, "DD-PBE0": -1.73}, "r²SCAN_lowest_sites": {"cell 1": {"from_its_crystal_eV": -0.31, "film's_bonds_changed": {"broken": {"Y–O": 11, "Si–O": 1}, "made": {"Y–O": 7, "Si–O": 1}}, "neighbours_Å": "O 1.94, O 2.06, O 2.08, O 2.10, O 2.11", "guest's_Bader_charge_e": 1.75, "cell's_moment_μB": 0, "atoms_within_3.6_Å_of_the_guest_xyz": "O 1.88 0.28 -0.35; O -0.33 0.47 -1.98; O -0.75 -0.79 1.77; O 0.60 -2.01 -0.16; O -0.20 2.08 0.27; Si -1.70 2.60 -0.02; Y 1.94 2.47 -0.54; O -2.82 1.54 0.44; Y 2.87 -1.42 0.72; O 2.41 0.14 2.32; Y -1.43 -2.86 1.00; Y 2.27 -0.51 -2.42; Si -1.04 1.74 -2.69; Si 0.40 -3.03 -1.41; O 0.58 -2.15 -2.77; Y -2.66 0.40 2.34"}, "cell 2": {"from_its_crystal_eV": -0.5, "film's_bonds_changed": {"broken": {"Y–O": 9, "Si–O": 2}, "made": {"Y–O": 10, "Si–O": 1}}, "neighbours_Å": "O 2.01, O 2.03, O 2.04, O 2.09, O 2.39, O 2.47", "guest's_Bader_charge_e": 1.76, "cell's_moment_μB": 0, "atoms_within_3.6_Å_of_the_guest_xyz": "O -1.33 -0.77 1.29; O 0.82 0.68 1.72; O 1.01 1.02 -1.45; O -0.88 -1.19 -1.46; O -0.78 2.25 -0.17; O 1.49 -1.67 1.04; Si 0.69 2.51 -0.92; Si 1.81 -0.56 2.24; Si 0.18 -2.43 -1.63; O -2.96 0.79 -0.56; O 1.59 -1.76 -2.07; Y -0.44 -2.69 1.89; Si -2.37 2.26 -0.59; Y -3.13 -1.29 0.02; O 1.66 2.94 0.33; O 0.24 -3.43 -0.34; Y -1.57 0.41 3.16"}}}, "+2": {"mean_from_its_crystal_eV": {"r²SCAN+rVV10": -4.1, "PBEsol": -3.58}, "mean_from_the_free_atom_eV": {"r²SCAN": -5.6, "r²SCAN+rVV10": -5.91, "PBEsol": -5.29, "HSE06": -5.7, "DD-PBE0": -6.01}, "r²SCAN_lowest_sites": {"cell 1": {"from_its_crystal_eV": -3.49, "charge_correction_in_that_eV": 0.53, "film's_bonds_changed": {"broken": {"Y–O": 11, "Si–O": 1}, "made": {"Y–O": 7, "Si–O": 1}}, "neighbours_Å": "O 1.94, O 2.09, O 2.09, O 2.10, O 2.15", "guest's_Bader_charge_e": 1.76, "cell's_moment_μB": 0, "atoms_within_3.6_Å_of_the_guest_xyz": "O 1.89 0.26 -0.37; O -0.50 0.44 -1.98; O -0.70 -0.82 1.79; O -0.13 2.08 0.22; O 0.68 -2.03 -0.21; Si -1.65 2.58 0.03; O -2.76 1.50 0.51; Y 2.04 2.42 -0.59; Y 2.23 -0.60 -2.37; Y 2.90 -1.45 0.74; Y -1.35 -2.88 1.03; O 2.43 0.14 2.31; Si -1.18 1.73 -2.68; Si 0.41 -3.08 -1.43; Y -2.61 0.33 2.38; O 0.55 -2.20 -2.79"}, "cell 2": {"charge_correction_in_that_eV": 0.14, "film's_bonds_changed": {"broken": {"Y–O": 29, "Si–O": 1}, "made": {"Y–O": 24, "Si–O": 2}}, "neighbours_Å": "O 2.00, O 2.02, O 2.06, O 2.09, O 2.13", "guest's_Bader_charge_e": 1.77, "cell's_moment_μB": 0, "highest_filled_level": {"over_the_film's_valence_edge_eV": -0.04, "share_on_the_guest": 0.0}, "atoms_within_3.6_Å_of_the_guest_xyz": "O -0.21 1.94 -0.45; O 0.80 -1.02 1.54; O 1.59 -0.19 -1.30; O -1.29 -1.12 -1.21; O -1.71 0.45 1.19; O 0.30 1.92 2.16; Si 0.28 2.85 0.75; Si -1.31 1.05 2.65; Si 3.04 0.40 -0.79; O 3.02 0.50 0.81; Y -3.06 1.06 -0.49; Si 0.90 -0.80 3.14; Si -2.50 -2.18 -0.91; O -2.03 1.51 -2.39; Y -1.15 -0.34 -3.32; Y 2.87 -1.74 1.11"}}}}, "charges_with_no_value": {"+1": "In r²SCAN an electron lies in the film, away from the guest, in most or all of the cells."}, "doubts": ["Some of these results are doubtful; see the notes after them."], "notes_on_the_results": {"doubts": ["At charge 0 in cell 1, in r²SCAN, r²SCAN+rVV10, PBEsol, HSE06 and DD-PBE0, an electron lies in the film, away from the guest."]}, "run_times": ["the guest's starting places, by geometry alone, 2 runs: 13 to 19 s each on 4 vCPUs (AMD EPYC 9755).", "relaxations with a learned potential, and not DFT, 12 runs (111 atoms): 6 to 31 s each on one shared H100.", "relaxations at each charge, in r²SCAN at the searches' cutoff, in our DFT code, 2 runs (111 atoms): 40 to 43 s each on one H100.", "relaxations at each charge, in r²SCAN at the searches' cutoff, in our DFT code, 4 runs (111 atoms): 114 to 270 s each on 4 vCPUs (AMD EPYC 9755).", "relaxations of the film with the guest taken out, in r²SCAN at the searches' cutoff, in our DFT code, 5 runs (110 atoms): 155 to 407 s each on 4 vCPUs (AMD EPYC 9755).", "single points in r²SCAN, with the search for lower states, in our DFT code, 5 runs (110 atoms): 88 to 198 s each on 8 vCPUs (AMD EPYC 9755).", "single points in r²SCAN, then r²SCAN+rVV10, then PBEsol, with the search for lower states, in our DFT code, 6 runs (110 to 111 atoms): 132 to 487 s each on 8 vCPUs (AMD EPYC 9755, Intel Xeon).", "single points in HSE06, then DD-PBE0, with the search for lower states, in our DFT code, 2 runs (110 atoms): 15 to 20 s each on one H200.", "single points in HSE06, then DD-PBE0, with the search for lower states, in our DFT code, 4 runs (111 atoms): 16 to 40 s each on one H100.", "the free atom in r²SCAN, in our DFT code (1 atoms): 39 s on 8 vCPUs (AMD EPYC).", "the free atom in r²SCAN+rVV10, in our DFT code (1 atoms): 51 s on 8 vCPUs (AMD EPYC).", "the free atom in PBEsol, in our DFT code (1 atoms): 7 s on 8 vCPUs (AMD EPYC).", "the free atom in HSE06, in our DFT code (1 atoms): 27 s on 8 vCPUs (AMD EPYC).", "the free atom in DD-PBE0, in our DFT code (1 atoms): 38 s on 8 vCPUs (AMD EPYC).", "the guest's own crystal, relaxed in r²SCAN, in our DFT code (2 atoms): 18 s on 8 vCPUs (AMD EPYC).", "the guest's own crystal, relaxed in r²SCAN+rVV10, in our DFT code (2 atoms): 13 s on 8 vCPUs (AMD EPYC).", "the guest's own crystal, relaxed in PBEsol, in our DFT code (2 atoms): 9 s on 8 vCPUs (AMD EPYC)."]}